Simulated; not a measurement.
{"series": "Rh in place of Al at the asymmetric 52.2° boundary (3 -4 0)/(2 -11 10) (Σ75) of RhAl (CsCl type)", "what_changes": "the coverage", "about": "These values are gathered from the members' own records, and the series may have further members that aren't given here. A pair of members is compared in the methods that have both. The methods disagree on it if two put it in opposite orders, each by more than any stated margin, and it's otherwise too close to tell if one is within that margin. Signs are counted likewise. A percentage is null where the mean size is within the margin. Agreement between methods doesn't show that they're right.", "quantities": [{"quantity": "the added specific resistance at 300 K, in fΩ m²", "methods_and_checks": ["Plane-wave DFT, of one flat boundary in a small repeat, which r²SCAN relaxed from learned potentials' proposals. Clean, it has about 5.5 fΩ m² in r²SCAN. A resistance is from the Landauer transmission, and leaves out the perfect crystals' ballistic one. We found no usable measurement of what a known amount of an impurity adds to a boundary's resistance. On elemental metals' clean boundaries this method missed its lab check, as in earlier studies, since real polycrystals resisted up to several times as much. These energies haven't been compared with measurements."], "members": [{"member": "1.5 per nm²", "note": "The added resistance includes any change of the host's own form, which wasn't told apart from the guests' effect.", "r²SCAN": -0.98, "PBEsol": -0.89, "LAK": -1.11}, {"member": "3.01 per nm²", "note": "The added resistance includes any change of the host's own form, which wasn't told apart from the guests' effect.", "r²SCAN": -0.45, "PBEsol": -0.32, "LAK": -0.63}, {"member": "6.01 per nm²", "note": "The added resistance includes any change of the host's own form, which wasn't told apart from the guests' effect. Fewer than two of the independent searches ended on a form that r²SCAN puts within 0.03 J/m² of this one, so a lower one may well exist.", "r²SCAN": -0.99, "PBEsol": -0.85, "LAK": -1.23}], "agreement": {"margin": 0.09, "all methods": {"on_each_member's_sign": {"agree": 3, "disagree": 0}, "on_each_pair's_order": {"agree": 2, "disagree": 0, "too_close_to_tell": 1}}, "PBEsol against r²SCAN": {"on_each_member's_sign": {"agree": 3, "disagree": 0}, "on_each_pair's_order": {"agree": 2, "disagree": 0, "too_close_to_tell": 1}, "mean_difference": 0.12, "mean_absolute_difference_as_percent_of_the_mean_size": 14.9, "mean_absolute_difference_in_changes_between_members_as_percent_of_their_mean_size": 9.3}, "LAK against r²SCAN": {"on_each_member's_sign": {"agree": 3, "disagree": 0}, "on_each_pair's_order": {"agree": 2, "disagree": 0, "too_close_to_tell": 1}, "mean_difference": -0.183, "mean_absolute_difference_as_percent_of_the_mean_size": 22.7, "mean_absolute_difference_in_changes_between_members_as_percent_of_their_mean_size": 20.4}}}, {"quantity": "the segregation energy from the bulk, in eV for each guest, which favours the boundary if negative", "methods_and_checks": ["Plane-wave DFT, of one flat boundary in a small repeat, which r²SCAN relaxed from learned potentials' proposals. Clean, it has about 5.5 fΩ m² in r²SCAN. A resistance is from the Landauer transmission, and leaves out the perfect crystals' ballistic one. We found no usable measurement of what a known amount of an impurity adds to a boundary's resistance. On elemental metals' clean boundaries this method missed its lab check, as in earlier studies, since real polycrystals resisted up to several times as much. These energies haven't been compared with measurements."], "members": [{"member": "1.5 per nm²", "note": "The added resistance includes any change of the host's own form, which wasn't told apart from the guests' effect.", "r²SCAN": -1.76, "PBEsol": -1.55, "RPBE": -1.52}, {"member": "3.01 per nm²", "note": "The added resistance includes any change of the host's own form, which wasn't told apart from the guests' effect.", "r²SCAN": -1.41, "PBEsol": -1.25, "RPBE": -1.22}, {"member": "6.01 per nm²", "note": "The added resistance includes any change of the host's own form, which wasn't told apart from the guests' effect. Fewer than two of the independent searches ended on a form that r²SCAN puts within 0.03 J/m² of this one, so a lower one may well exist.", "r²SCAN": -0.93, "PBEsol": -0.81, "RPBE": -0.78}], "agreement": {"margin": 0.1, "all methods": {"on_each_member's_sign": {"agree": 3, "disagree": 0}, "on_each_pair's_order": {"agree": 3, "disagree": 0}}, "PBEsol against r²SCAN": {"on_each_member's_sign": {"agree": 3, "disagree": 0}, "on_each_pair's_order": {"agree": 3, "disagree": 0}, "mean_difference": 0.163, "mean_absolute_difference_as_percent_of_the_mean_size": 12.0, "mean_absolute_difference_in_changes_between_members_as_percent_of_their_mean_size": 10.8}, "RPBE against r²SCAN": {"on_each_member's_sign": {"agree": 3, "disagree": 0}, "on_each_pair's_order": {"agree": 3, "disagree": 0}, "mean_difference": 0.193, "mean_absolute_difference_as_percent_of_the_mean_size": 14.1, "mean_absolute_difference_in_changes_between_members_as_percent_of_their_mean_size": 10.8}}}]}